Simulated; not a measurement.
{"formula": "Hf6CoGe2", "space_group": "P-62m", "property": "orbital make-up of the electronic states", "method": {"name": "r²SCAN, with Löwdin's projections of the states", "program": "our DFT code", "known_error": "In our tests on 61 crystals, our DFT code and VASP agreed within 0.05 eV on a centre and 1 point on a share nine times in ten, but another choice of orbitals often changes a share by 10 to 60% of itself, and typically moves a centre by 0.1 eV, or by 0.3 for an early metal's d and 0.7 for a metal's p."}, "notes": ["Our DFT code projects the states on free atoms' orbitals, made orthogonal by Löwdin's method, and our own script averages over energy, so counts and shares are approximate.", "A shell's centre is the mean energy of the middle 80% of its filled states, over all its element's atoms, and its marks are the means around their 10% and 90% points. Its count includes its share of the bonds, so a formally empty shell has one too.", "Energies are from the Fermi level, and states are counted down to −12 eV, or −17 for Hf 5d, Ge 4s and Ge 4p. A shell may have gaps between its marks, so its centre is a mean and needn't be a level. Weight in a distant band can pull a mark far out, and the centre too.", "Densities of states are of both spins, and are converged to about 5%, except beside narrow peaks and in dips. Those at the Fermi level are averaged over about 0.1 eV, so beside a steep edge they take in its tail.", "The rest of the states lies in shells that aren't named, such as most elements' outer s, or in no orbital, as between the atoms. Most metals' empty p shells aren't projected on, so their neighbours' counts and shares take in part of that weight.", "These states are calculated without spin–orbit coupling, which would split Hf 5d.", "The remaining notes are on the crystal's structure and ground state.", "r²SCAN puts the magnetic metals Cr, Fe and Co too low in energy beside many of their compounds, so one that has been made can seem unstable, most of all where that element is among its competing phases."], "values": {"filled_shells": {"Hf 5d": {"electrons_per_atom": 3.1, "centre_eV": -1.8, "lower_mark_eV": -4.8, "upper_mark_eV": -0.2}, "Co 3d": {"electrons_per_atom": 7.9, "centre_eV": -2.08, "lower_mark_eV": -3.0, "upper_mark_eV": -0.7}, "Ge 4s": {"electrons_per_atom": 1.3, "centre_eV": -8.98, "lower_mark_eV": -10.0, "upper_mark_eV": -5.5}, "Ge 4p": {"electrons_per_atom": 3.1, "centre_eV": -2.94, "lower_mark_eV": -5.0, "upper_mark_eV": -1.0}}, "states_at_the_fermi_level_per_eV_per_atom": 0.87, "mean_states_per_eV_per_atom_in_ranges_from_the_fermi_level": {"−1.5 to 0 eV": 0.95, "−0.3 to 0 eV": 1.17, "0 to 0.3 eV": 0.67, "0 to 1.5 eV": 0.54}, "shares_at_the_fermi_level_percent": {"Hf 5d": 72, "Co 3d": 12, "Ge 4p": 6, "the rest": 10}, "states_at_the_fermi_level_per_eV_per_atom_of_its_element": {"Hf 5d": 0.94, "Co 3d": 0.93, "Ge 4s": 0.014, "Ge 4p": 0.22}}, "structure": {"cell": {"a": 7.527, "c": 3.453}, "sites": [["Hf", "3f", 0.4059, 0, 0], ["Hf", "3g", 0.7525, 0, 0.5], ["Co", "1a", 0, 0, 0], ["Ge", "2d", "1/3", "2/3", 0.5]], "relaxed_in": "r²SCAN", "starting_structure": "a calculated one from the Alexandria database"}, "ground_state": {"method": "r²SCAN", "program": "our DFT code", "energy_above_hull_meV_per_atom": 51, "magnetic_order": "none"}, "notes_on_the_results": {"notes": ["Within 1.5 eV of the Fermi level the density of states, per eV and atom and averaged over about 0.1 eV, is highest (1.23) at −0.20 eV. It stays above half of that from −1.43 to +0.23 eV. Within 1.5 eV of the Fermi level it is lowest (0.44) at +0.60 eV."]}, "run_times": {"this_property": ["Our DFT code, r²SCAN single point with density of states (9 atoms, 360 k-points, 1,900-point k-mesh for the density of states): 41 s on 16 vCPUs (Intel Xeon)."]}}